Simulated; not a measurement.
{"formula": "Cs2KTlBr6", "space_group": "Fm-3m", "property": "band gap", "method": {"name": "HSE06, without phonons or spin–orbit coupling, but for the values that name the coupling", "program": "dft", "known_error": "In our tests on 150 semiconductors to which it gave 1 to 4 eV, HSE06 missed the measured gap by 0.3 eV on average, and was up to about 1 eV too narrow in ionic ones."}, "notes": ["The change that spin–orbit coupling makes to the gap is from HSE06 made self-consistent with it.", "In our tests on 16 gaps under 4 eV, HSE06 with the coupling was 0.2 eV narrower than measured on average, and it can be 1 eV narrower in an ionic crystal."], "values": {"band_gap_eV": 2.6, "gap_type": "direct", "valence_top_at": "Γ", "conduction_bottom_at": "Γ", "least_direct_gap_eV": 2.6, "band_gap_with_spin_orbit_eV": 2.5, "least_direct_gap_with_spin_orbit_eV": 2.5}, "structure": {"cell": {"a": 11.552}, "sites": [["Cs", "8c", 0.25, 0.25, 0.25], ["K", "4a", 0, 0, 0], ["Tl", "4b", 0.5, 0.5, 0.5], ["Br", "24e", 0.2636, 0, 0]], "relaxed_in": "r²SCAN+rVV10", "starting_structure": "a calculated one from the Materials Project"}, "ground_state": {"method": "r²SCAN+rVV10", "program": "dft", "energy_above_hull_meV_per_atom": 34, "band_gap_eV": 1.91, "band_gap_with_spin_orbit_eV": 1.83, "magnetic_order": "none"}, "run_times": {"this_property": ["HSE06 single point with band energies (10 atoms, 3×3×3 k-mesh, bands at 3 k-points): 19 s on 16 vCPUs (Intel Xeon).", "HSE06 single point (10 atoms, 2×2×2 k-mesh): 5 s on 16 vCPUs (Intel Xeon).", "HSE06+SOC single point (10 atoms, 2×2×2 k-mesh): 22 s on 16 vCPUs (Intel Xeon).", "Together these used 12 vCPU-minutes."]}}